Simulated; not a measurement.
{"formula": "C8H16CdCl4N6", "space_group": "P-1", "property": "refractive index and optical absorption", "method": {"name": "r²SCAN+rVV10 by independent particles, moved to HSE06's gap, without excitons, local fields, phonons or spin–orbit coupling", "program": "dft", "known_error": "In our tests on three crystals of molecules or rare-gas atoms the refractive index was 6 to 9% too high, partly because their relaxed cells are denser than the measured ones."}, "notes": ["The onsets rest on HSE06's gap, which is too narrow in such crystals, and leave out excitons, which lower a real edge and so take back much of that error, or reverse it. In our two tests, that gap lay 0.3 and 0.4 eV above the measured edge of absorption.", "Coordinates of k are in the reciprocal axes of the conventional cell.", "The remaining notes are on the crystal's structure and ground state.", "In a crystal of molecules, the gap in r²SCAN+rVV10 was typically 35 to 45% narrower than by G₀W₀ in our tests."], "values": {"refractive_index_at_long_wavelengths": 1.72, "electronic_permittivity": 2.95, "refractive_index_at_589_nm": 1.74, "refractive_index_at_589_nm_by_polarisation": {"at 35° from a": 1.69, "at 41° from c": 1.75, "at 24° from b": 1.77}, "birefringence_at_long_wavelengths": 0.077, "birefringence_at_589_nm": 0.081, "abbe_number": 48, "onset_of_direct_absorption_at_1_per_μm_eV": 5.15, "onset_above_band_gap_eV": 0.26, "onset_of_direct_absorption_at_10_per_μm_eV": 6.63, "direct_absorption_at_589_nm_per_μm": 0, "efficiency_of_an_ideal_solar_cell_0.5_μm_thick_by_direct_absorption_percent": 0.0}, "structure": {"cell": {"a": 7.86, "b": 9.47, "c": 9.697, "alpha": 98.08, "beta": 97.48, "gamma": 96.61}, "sites": [["Cd", "2i", 0.0837, 0.1644, 0.136], ["C", "2i", 0.1642, 0.4666, 0.6433], ["C", "2i", 0.1736, 0.3097, 0.6234], ["C", "2i", 0.3204, 0.1094, 0.6819], ["C", "2i", 0.3423, 0.716, 0.3243], ["C", "2i", 0.403, 0.3429, 0.8347], ["C", "2i", 0.4502, 0.7306, 0.1003], ["C", "2i", 0.4843, 0.3089, 0.5978], ["C", "2i", 0.4967, 0.0599, 0.7148], ["N", "2i", 0.0959, 0.5386, 0.747], ["N", "2i", 0.0949, 0.6739, 0.7248], ["N", "2i", 0.1624, 0.6848, 0.611], ["N", "2i", 0.2068, 0.5576, 0.5575], ["N", "2i", 0.3451, 0.2702, 0.6843], ["N", "2i", 0.3771, 0.8114, 0.2176], ["H", "2i", 0.0504, 0.5025, 0.8331], ["H", "2i", 0.0757, 0.254, 0.6742], ["H", "2i", 0.1532, 0.2655, 0.5115], ["H", "2i", 0.2377, 0.0889, 0.7605], ["H", "2i", 0.2528, 0.0598, 0.578], ["H", "2i", 0.2699, 0.615, 0.2678], ["H", "2i", 0.2619, 0.8437, 0.1771], ["H", "2i", 0.2648, 0.7694, 0.3954], ["H", "2i", 0.2921, 0.3318, 0.8912], ["H", "2i", 0.3454, 0.6524, 0.0395], ["H", "2i", 0.4461, 0.4558, 0.8302], ["H", "2i", 0.4472, 0.2437, 0.4938], ["H", "2i", 0.4525, 0.9865, 0.378], ["H", "2i", 0.4947, 0.8074, 0.0348], ["H", "2i", 0.4935, 0.9824, 0.7879], ["H", "2i", 0.4868, 0.4221, 0.5877], ["Cl", "2i", 0.0053, 0.6805, 0.0577], ["Cl", "2i", 0.1104, 0.0178, 0.3358], ["Cl", "2i", 0.2292, 0.9843, 0.9745], ["Cl", "2i", 0.3649, 0.3352, 0.2245]], "relaxed_in": "r²SCAN+rVV10", "starting_structure": "a measured one from the Crystallography Open Database"}, "ground_state": {"method": "r²SCAN+rVV10", "program": "dft", "energy_above_hull_meV_per_atom": 243, "magnetic_order": "none"}, "notes_on_the_results": {"notes": ["Every transition is moved up by 1.07 eV, which makes the least direct gap 4.91 eV, as in HSE06. That is also its band gap, to within 0.02 eV.", "The transition across r²SCAN+rVV10's least direct gap, at the zone-boundary point k = (0.5, 0, 0), is forbidden or nearly so: its Kane energy 2|p|²/m is under 0.01 eV. The first transition at that point whose mean Kane energy is 1 eV or more lies 2.22 eV higher.", "Some polarisation reaches 1 per μm at 4.91 eV, and at 5.42 eV all of them do, a spread of 0.52 eV. The first polarisation lies at 28° from b and the last at 43° from c, 74° apart. In between, the strongest absorption falls back to 0.65 per μm, at 5.04 eV.", "Up to 12 eV, the mean ε₂, smoothed by 0.1 eV, has peaks of 2.3 at 7.2 eV and 3.2 at 8.5 eV."]}, "run_times": {"this_property": ["HSE06 single point with band energies (70 atoms, 8 k-points, bands at 6 k-points): 57 s on 32 vCPUs (AMD EPYC).", "r²SCAN+rVV10 single point with independent-particle optics (70 atoms, 32 k-points, 296 bands, k·p interpolation between the k-points): 80 s on 16 vCPUs (Intel Xeon).", "r²SCAN+rVV10 single point with independent-particle optics (70 atoms, 32 k-points, 1 k-point for the optics, 106 empty bands): 75 s on 16 vCPUs (Intel Xeon).", "Together these used 72 vCPU-minutes."]}}